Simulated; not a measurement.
{"formula": "Sr7CaPt2O12", "space_group": "R32", "property": "surface energy and band edges", "of": {"face": "(1 1 -2 0)", "terminations": ["2 Sr, with 2 O at 0.11 Å beneath it as cut", "2 Sr, with 2 O at 0.15 Å beneath it as cut"]}, "method": {"name": "r²SCAN on a slab, with HSE06 for the band edges that are marked so", "program": "dft", "known_error": "In our tests on ten faces, ionisation energies were on average 0.4 eV off in HSE06 and 0.8 in r²SCAN, and up to 1.1 and 1.7 too low (MgO), and seven faces' affinities 0.3 and 0.4 eV off on average, and up to 0.9 and 1.2; the surface energy is untested."}, "notes": ["The band edges are the crystal's own, and leave out the face's states in the gap, which either side may hold.", "The cut breaks 24.3 Sr–O (2.55 to 2.77 Å) bonds per nm², for the two new faces together.", "The slab's two sides differ, so its energy and stress are their means, and any pair of numbers is in the order of the terminations.", "The slab is bare and stoichiometric. A learned potential (PET-OMat) chose its cut and starting positions, from which r²SCAN relaxed it, with its middle held. A reconstruction may have been missed.", "The values leave out spin–orbit coupling.", "The remaining notes are on the crystal's structure and ground state.", "In our tests on compounds of Rh, Ir, Pd, Pt or Au with oxygen or a halogen, the gap in r²SCAN was typically 30 to 50% narrower than HSE06's, which may itself be too wide."], "caution": "Some of these results are doubtful; see the notes after them.", "values": {"mean_surface_energy_J_per_m2": 0.95, "ionisation_energy_eV": [3.42, 3.19], "electron_affinity_eV": [0.68, 0.45], "ionisation_energy_hse06_eV": [4.19, 3.96], "electron_affinity_hse06_eV": [0.15, -0.08], "empty_surface_states_below_conduction_bottom_eV": 0.27, "mean_tensile_surface_stress_averaged_over_directions_N_per_m": 0.8, "outer_atoms_move_out_from_slab_middle_A": [{"Sr": -0.21}, {"Sr": -0.21}]}, "structure": {"cell": {"a": 9.743, "c": 11.711}, "sites": [["Sr", "3a", 0, 0, 0], ["Sr", "9d", 0.3672, 0, 0], ["Sr", "9e", 0.635, 0, 0.5], ["Ca", "3b", 0, 0, 0.5], ["Pt", "6c", 0, 0, 0.2536], ["O", "18f", 0.0256, 0.1838, 0.1513], ["O", "18f", 0.0254, 0.8441, 0.6425]], "relaxed_in": "r²SCAN", "starting_structure": "a guess, made by putting other elements into another crystal's structure, and relaxing or resizing it with learned potentials", "slab": {"atoms": 110, "thickness_A": 24.4, "surface_cell": {"a": 6.85, "b": 9.62, "gamma": 91.0}}}, "ground_state": {"method": "r²SCAN", "program": "dft", "energy_above_hull_meV_per_atom": 2, "magnetic_order": "none"}, "notes_on_the_results": {"notes": ["The lowest of the face's empty states lies only 0.72 eV under the lower of the two vacuum levels. If it's on that side, it may reach well outside the face."]}, "run_times": {"this_property": ["The learned potential PET-OMat, first guess at the structure, which DFT may not use (22 atoms): 7 s on 4 vCPUs (AMD EPYC).", "The learned potential PET-OMat, screening and relaxations of candidate slabs, 3 runs (at most 128 atoms): from 66 s (1 face) to 4.1 min (12 faces) on 16 vCPUs (Intel Xeon), summing to 7.5 min.", "r²SCAN single point, 12 runs (cell with vacuum): from 22 s (66 atoms, 4 k-points) to 3.7 min (110 atoms, 9 k-points) on 16 vCPUs, summing to 15 min.", "r²SCAN single point, 5 runs (22 atoms): from 30 s (36 k-points) to 55 s (81 k-points) on 4 vCPUs (Intel Xeon), summing to 3.6 min.", "r²SCAN relaxation in a fixed cell, 6 runs (cell with vacuum): from 60 s (66 atoms, 16 k-points, 7 steps) to 4.1 min (110 atoms, 9 k-points, 6 steps) on 16 vCPUs, summing to 12 min.", "r²SCAN single point with band energies, 3 runs (cell with vacuum): from 72 s (110 atoms, 9 k-points, bands at 17 k-points) to 6.5 min (110 atoms, 9 k-points, bands at 14 k-points) on 16 vCPUs, summing to 8.9 min.", "r²SCAN single point with band energies, 2 runs (22 atoms, bands at 1 k-point): 18 s (3×3×3 k-mesh) and 19 s (32 k-points) on 4 vCPUs (Intel Xeon).", "HSE06 single point with band energies (22 atoms, 32 k-points, bands at 2 k-points): 50 s on 16 vCPUs (AMD EPYC).", "HSE06 single point, 3 runs (cell with vacuum): from 45 s (66 atoms, 4 k-points) to 2.6 min (44 atoms, 9 k-points) on 16 vCPUs, summing to 4.3 min.", "Together these used 13 vCPU-hours.", "These runs were for 3 cuts of its faces together."]}}